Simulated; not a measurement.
{"series": "Sn adatoms at steps of Au", "what_changes": "the step", "about": "These values are gathered from the members' own records, and the series may have further members that aren't given here. A pair of members is compared in the methods that have both. The methods disagree on it if two put it in opposite orders, each by more than any stated margin, and it's otherwise too close to tell if one is within that margin. Signs are counted likewise. A percentage is null where the mean size is within the margin. Agreement between methods doesn't show that they're right.", "quantities": [{"quantity": "barrier for hopping along the step's foot, in eV", "methods_and_checks": ["Plane-wave PAW in the DFT code. Sites and paths were searched on a learned potential that was corrected to each member's first method, and were converged in every semilocal one, while any hybrid's values are single points. The steps lie only four to six rows apart, and wider terraces weren't tried. That, the slab's thinness and its k-mesh can each move a small value by a large part of itself. A barrier for hopping is the highest saddle on the lowest route that was found from the adatom's lowest site to a copy of it, less that site's energy. Against 5 measured barriers along steps, r²SCAN+rVV10's median error is 35% (0.27 eV), and against 10 measured Ehrlich–Schwoebel barriers it is 0.15 eV (120% of their mean size), with 0.68 eV the worst. PBEsol's are 39% and 136%, and RPBE's 30% and 98%. Always guessing the median measured value would err by 18% and 0.05 eV (44%), so both miss our marks. It was noticed afterwards that one measured descent probably counts from a trap at the step's brink. Counted so, r²SCAN+rVV10's median error falls to 0.10 eV (85%), which still misses. Real steps have kinks, at which descent can be easier."], "members": [{"member": "a B step (with a triangular microfacet) of Au(111)", "r²SCAN+rVV10": 0.323, "PBEsol": 0.353, "RPBE": 0.224}, {"member": "a close-packed step of Au(100)", "r²SCAN+rVV10": 0.395, "PBEsol": 0.409, "RPBE": 0.335}, {"member": "an A step (with a square microfacet) of Au(111)", "r²SCAN+rVV10": 0.423, "PBEsol": 0.454, "RPBE": 0.377}], "agreement": {"margin": 0.02, "all methods": {"on_each_member's_sign": {"agree": 3, "disagree": 0}, "on_each_pair's_order": {"agree": 3, "disagree": 0}}, "PBEsol against r²SCAN+rVV10": {"on_each_member's_sign": {"agree": 3, "disagree": 0}, "on_each_pair's_order": {"agree": 3, "disagree": 0}, "mean_difference": 0.025, "mean_absolute_difference_as_percent_of_the_mean_size": 6.6, "mean_absolute_difference_in_changes_between_members_as_percent_of_their_mean_size": 17.0}, "RPBE against r²SCAN+rVV10": {"on_each_member's_sign": {"agree": 3, "disagree": 0}, "on_each_pair's_order": {"agree": 3, "disagree": 0}, "mean_difference": -0.0683, "mean_absolute_difference_as_percent_of_the_mean_size": 18.0, "mean_absolute_difference_in_changes_between_members_as_percent_of_their_mean_size": 53.0}}}, {"quantity": "Ehrlich–Schwoebel barrier, by a hop, in eV", "methods_and_checks": ["Plane-wave PAW in the DFT code. Sites and paths were searched on a learned potential that was corrected to each member's first method, and were converged in every semilocal one, while any hybrid's values are single points. The steps lie only four to six rows apart, and wider terraces weren't tried. That, the slab's thinness and its k-mesh can each move a small value by a large part of itself. An Ehrlich–Schwoebel barrier is the descent's saddle less that of the terrace's hop. Against 5 measured barriers along steps, r²SCAN+rVV10's median error is 35% (0.27 eV), and against 10 measured Ehrlich–Schwoebel barriers it is 0.15 eV (120% of their mean size), with 0.68 eV the worst. PBEsol's are 39% and 136%, and RPBE's 30% and 98%. Always guessing the median measured value would err by 18% and 0.05 eV (44%), so both miss our marks. It was noticed afterwards that one measured descent probably counts from a trap at the step's brink. Counted so, r²SCAN+rVV10's median error falls to 0.10 eV (85%), which still misses. Real steps have kinks, at which descent can be easier."], "members": [{"member": "a B step (with a triangular microfacet) of Au(111)", "r²SCAN+rVV10": 0.319, "PBEsol": 0.304, "RPBE": 0.272}, {"member": "a close-packed step of Au(100)", "r²SCAN+rVV10": 0.164, "PBEsol": 0.18, "RPBE": 0.094}, {"member": "an A step (with a square microfacet) of Au(111)", "r²SCAN+rVV10": 0.087, "PBEsol": 0.106, "RPBE": 0.085}], "agreement": {"margin": 0.02, "all methods": {"on_each_member's_sign": {"agree": 3, "disagree": 0}, "on_each_pair's_order": {"agree": 2, "disagree": 0, "too_close_to_tell": 1}}, "PBEsol against r²SCAN+rVV10": {"on_each_member's_sign": {"agree": 3, "disagree": 0}, "on_each_pair's_order": {"agree": 3, "disagree": 0}, "mean_difference": 0.00667, "mean_absolute_difference_as_percent_of_the_mean_size": 8.8, "mean_absolute_difference_in_changes_between_members_as_percent_of_their_mean_size": 14.7}, "RPBE against r²SCAN+rVV10": {"on_each_member's_sign": {"agree": 3, "disagree": 0}, "on_each_pair's_order": {"agree": 2, "disagree": 0, "too_close_to_tell": 1}, "mean_difference": -0.0397, "mean_absolute_difference_as_percent_of_the_mean_size": 20.9, "mean_absolute_difference_in_changes_between_members_as_percent_of_their_mean_size": 29.3}}}, {"quantity": "Ehrlich–Schwoebel barrier, by exchange, in eV", "methods_and_checks": ["Plane-wave PAW in the DFT code. Sites and paths were searched on a learned potential that was corrected to each member's first method, and were converged in every semilocal one, while any hybrid's values are single points. The steps lie only four to six rows apart, and wider terraces weren't tried. That, the slab's thinness and its k-mesh can each move a small value by a large part of itself. An Ehrlich–Schwoebel barrier is the descent's saddle less that of the terrace's hop. Against 5 measured barriers along steps, r²SCAN+rVV10's median error is 35% (0.27 eV), and against 10 measured Ehrlich–Schwoebel barriers it is 0.15 eV (120% of their mean size), with 0.68 eV the worst. PBEsol's are 39% and 136%, and RPBE's 30% and 98%. Always guessing the median measured value would err by 18% and 0.05 eV (44%), so both miss our marks. It was noticed afterwards that one measured descent probably counts from a trap at the step's brink. Counted so, r²SCAN+rVV10's median error falls to 0.10 eV (85%), which still misses. Real steps have kinks, at which descent can be easier."], "members": [{"member": "a B step (with a triangular microfacet) of Au(111)", "r²SCAN+rVV10": -0.038, "PBEsol": -0.039, "RPBE": -0.032}, {"member": "a close-packed step of Au(100)", "r²SCAN+rVV10": -0.107, "PBEsol": -0.106, "RPBE": -0.168}, {"member": "an A step (with a square microfacet) of Au(111)", "r²SCAN+rVV10": -0.209, "PBEsol": -0.176, "RPBE": -0.193}], "agreement": {"margin": 0.02, "all methods": {"on_each_member's_sign": {"agree": 3, "disagree": 0}, "on_each_pair's_order": {"agree": 3, "disagree": 0}}, "PBEsol against r²SCAN+rVV10": {"on_each_member's_sign": {"agree": 3, "disagree": 0}, "on_each_pair's_order": {"agree": 3, "disagree": 0}, "mean_difference": 0.011, "mean_absolute_difference_as_percent_of_the_mean_size": 9.9, "mean_absolute_difference_in_changes_between_members_as_percent_of_their_mean_size": 19.9}, "RPBE against r²SCAN+rVV10": {"on_each_member's_sign": {"agree": 3, "disagree": 0}, "on_each_pair's_order": {"agree": 3, "disagree": 0}, "mean_difference": -0.013, "mean_absolute_difference_as_percent_of_the_mean_size": 23.4, "mean_absolute_difference_in_changes_between_members_as_percent_of_their_mean_size": 45.0}}}, {"quantity": "energy at the step's foot, from the terrace, in eV", "methods_and_checks": ["Plane-wave PAW in the DFT code. Sites and paths were searched on a learned potential that was corrected to each member's first method, and were converged in every semilocal one, while any hybrid's values are single points. The steps lie only four to six rows apart, and wider terraces weren't tried. That, the slab's thinness and its k-mesh can each move a small value by a large part of itself. It is negative where the step's foot binds the adatom more strongly than the terrace does. It wasn't checked against measurements."], "members": [{"member": "a B step (with a triangular microfacet) of Au(111)", "r²SCAN+rVV10": -0.571, "PBEsol": -0.615, "RPBE": -0.372}, {"member": "a close-packed step of Au(100)", "r²SCAN+rVV10": -0.03, "PBEsol": -0.044, "RPBE": 0.038}, {"member": "an A step (with a square microfacet) of Au(111)", "r²SCAN+rVV10": -0.806, "PBEsol": -0.816, "RPBE": -0.607}], "agreement": {"margin": 0.02, "all methods": {"on_each_member's_sign": {"agree": 2, "disagree": 1}, "on_each_pair's_order": {"agree": 3, "disagree": 0}}, "PBEsol against r²SCAN+rVV10": {"on_each_member's_sign": {"agree": 3, "disagree": 0}, "on_each_pair's_order": {"agree": 3, "disagree": 0}, "mean_difference": -0.0227, "mean_absolute_difference_as_percent_of_the_mean_size": 4.8, "mean_absolute_difference_in_changes_between_members_as_percent_of_their_mean_size": 4.4}, "RPBE against r²SCAN+rVV10": {"on_each_member's_sign": {"agree": 2, "disagree": 1}, "on_each_pair's_order": {"agree": 3, "disagree": 0}, "mean_difference": 0.155, "mean_absolute_difference_as_percent_of_the_mean_size": 33.1, "mean_absolute_difference_in_changes_between_members_as_percent_of_their_mean_size": 16.9}}}, {"quantity": "adsorption energy at the step's foot, in eV", "methods_and_checks": ["Plane-wave PAW in the DFT code. Sites and paths were searched on a learned potential that was corrected to each member's first method, and were converged in every semilocal one, while any hybrid's values are single points. The steps lie only four to six rows apart, and wider terraces weren't tried. That, the slab's thinness and its k-mesh can each move a small value by a large part of itself. An adsorption energy is from the clean slab and the free atom, and is negative where the atom binds. Against 26 measured adsorption energies of metal atoms, nearly all on metals, r²SCAN+rVV10's median error is 26% (0.53 eV; always guessing the measured median gives 15%), and it binds too strongly in 21. That misses our mark of 10%."], "members": [{"member": "a B step (with a triangular microfacet) of Au(111)", "r²SCAN+rVV10": -4.41, "PBEsol": -4.622, "RPBE": -3.438}, {"member": "a close-packed step of Au(100)", "r²SCAN+rVV10": -4.409, "PBEsol": -4.596, "RPBE": -3.474}, {"member": "an A step (with a square microfacet) of Au(111)", "r²SCAN+rVV10": -4.495, "PBEsol": -4.654, "RPBE": -3.558}], "agreement": {"margin": 0.02, "all methods": {"on_each_member's_sign": {"agree": 3, "disagree": 0}, "on_each_pair's_order": {"agree": 2, "disagree": 1}}, "PBEsol against r²SCAN+rVV10": {"on_each_member's_sign": {"agree": 3, "disagree": 0}, "on_each_pair's_order": {"agree": 2, "disagree": 0, "too_close_to_tell": 1}, "mean_difference": -0.186, "mean_absolute_difference_as_percent_of_the_mean_size": 4.2, "mean_absolute_difference_in_changes_between_members_as_percent_of_their_mean_size": 61.6}, "RPBE against r²SCAN+rVV10": {"on_each_member's_sign": {"agree": 3, "disagree": 0}, "on_each_pair's_order": {"agree": 2, "disagree": 0, "too_close_to_tell": 1}, "mean_difference": 0.948, "mean_absolute_difference_as_percent_of_the_mean_size": 21.4, "mean_absolute_difference_in_changes_between_members_as_percent_of_their_mean_size": 43.0}}}]}